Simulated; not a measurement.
{"formula": "La6CoPt2Br3", "space_group": "C2/m", "property": "plasma frequency and Fermi velocity", "method": {"name": "r²SCAN+rVV10", "program": "The DFT code and BoltzTraP2 26.3.1", "known_error": "In our tests on 28 metals, its plasma frequencies missed the measured ones by 13% in the median and were mostly too high, most of all in the magnets Fe and FeSn, at 1.7 and 2.6 times the measured."}, "notes": ["BoltzTraP2 interpolated the bands from 462 irreducible k-points. The sums over the Fermi surface are at 300 K, without spin–orbit coupling. The plasma frequency is Drude's, unscreened. All electrons are taken to have one mean free path λ, which isn't calculated. Correlations that make electrons heavier are left out.", "These are the figures of the magnetic order that is given, and can change much with that order."], "caution": "The crystal's structure or ground state is in some doubt; see the notes after the results.", "structure": {"cell": {"a": 7.257, "b": 12.587, "c": 8.121, "beta": 107.3}, "sites": [["La", "4i", 0.2513, 0, 0.8024], ["La", "8j", 0.2245, 0.1586, 0.1978], ["Co", "2a", 0, 0, 0], ["Pt", "4g", 0, 0.3332, 0], ["Br", "2d", 0, 0.5, 0.5], ["Br", "4h", 0, 0.1657, 0.5]], "relaxed_in": "r²SCAN+rVV10", "starting_structure": "a calculated one from the Alexandria database"}, "values": {"plasma_frequency_eV": 2.16, "rms_fermi_velocity_1e5_m_per_s": 2.79, "resistivity_times_mean_free_path_1e-16_ohm_m2": 31.9, "lowest_plasma_frequency_eV": 0.91, "highest_plasma_frequency_eV": 2.59, "resistivity_times_mean_free_path_along_best_axis_1e-16_ohm_m2": 22.4, "resistivity_times_mean_free_path_along_worst_axis_1e-16_ohm_m2": 152, "spin_polarisation_of_current_percent": -11}, "ground_state": {"method": "r²SCAN+rVV10", "program": "dft", "energy_above_hull_meV_per_atom": 1, "magnetic_order": "ferromagnetic", "kind_of_order_is_decided_in_this_method": false}, "notes_on_the_results": {"notes": ["The plasma frequency is 2.59 eV along b, 2.54 along a and 0.91 normal to the ab plane, with a root mean square of 2.16.", "The resistivity times λ is 22.4 × 10⁻¹⁶ Ω m² along b, 23.3 along a and 152 normal to the ab plane, with a harmonic mean of 31.9.", "The mean plasma frequency is 1.44 eV for the majority spin and 1.61 eV for the minority spin, which add in squares. In these sums the two spins have 0.34 and 0.34 states per eV and atom, with root-mean-square velocities of 2.63 and 2.93 × 10⁵ m/s. With one relaxation time, the current's spin polarisation is 11%, in favour of the minority spin.", "The remaining notes are on the crystal's structure and ground state.", "The magnetic order is undecided, since the lowest states are too close to rank with confidence. DFT often gives a metal weak moments that the real one lacks, so this one's may not be real."]}, "run_times": {"this_property": ["r²SCAN+rVV10 single point with band energies, 5 runs (12 atoms, 240 k-points, spin-polarised): from 1.8 min (bands at 72 k-points) to 4.5 min (bands at 462 k-points) on 16 vCPUs (Intel Xeon), summing to 15 min.", "BoltzTraP2, band interpolation and Boltzmann transport, 3 runs (12 atoms, 15 bands): from 3 s (72 irreducible k-points) to 4 s (462 irreducible k-points) on 4 vCPUs (Intel Xeon), summing to 10 s.", "Together these used 4.0 vCPU-hours."]}}